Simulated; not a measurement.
{"film": "MoSi2", "face": "tetragonal MoSi₂(110)", "precursor": "MoI4", "co_reactants": ["SiCl4", "H2"], "about": "A calculated cycle of thermal atomic layer deposition (ALD), in growth on one face of the film itself, so it says nothing of nucleation on another material. Its values are calculated, and use a measurement only where they say so. The precursor and the process may never have been tried, and volatility wasn't calculated. * marks an adsorbed species, (g) a gas and (s) a solid. Formulas show which atoms are joined, and no multiple bonds.", "caveat": "In rev-vdW-DF2's tests of this slab with Cl, CO and an adatom, a finer k-mesh than the energies' moved an energy of adsorption by up to 0.005 eV (0.2%), a wider cell (where the site was the same) by 0.007 eV (0.3%), and more held layers by 0.04 eV (2.1%), where the percentages are of those energies' mean size. The film is taken to be this form of the crystal, though it may grow in another, or be amorphous.", "series": ["Thermal ALD on tetragonal MoSi₂(110) with SiCl4 and then H2, in which the metal's precursor changes", "Thermal ALD on tetragonal MoSi₂(110) from MoI4, in which the co-reactant changes", "Thermal ALD from MoI4 and SiCl4 and then H2, in which the film or its face changes"], "conditions": "MoI4 at 10 Pa for 2 s, then SiCl4 at 100 Pa for 10 s, then H2 at 100 Pa for 10 s, each followed by 5 s in vacuum.", "method": {"slab": "The slab was cut from the crystal at rev-vdW-DF2's lattice (a = 3.215, c = 7.867 Å), and is 6.8 Å thick, with its lowest 50% of atoms held and Mo and Si outermost. In rev-vdW-DF2 its surface energy is 8% above that of the lowest face that was tried, (112), at chemical potentials midway between those of the film's equilibria with its two neighbouring solids.", "dft": "Plane-wave PAW DFT in our DFT code. Each adsorbed fragment and each step was calculated alone on a slab about 11 to 14 Å wide. Learned potentials proposed poses and paths, and rev-vdW-DF2 gave the structures and the adsorbates' harmonic vibrations. r²SCAN+rVV10, optB88-vdW and RPBE are single points on those. optB88-vdW is close kin to rev-vdW-DF2, so their agreement shows little. RPBE has no dispersion, and can leave a molecule unbound on those structures, which acts as a false barrier to its landing, so its kinetics means little for bulky precursors.", "network": "The steps were listed by rule: the loss of each ligand, the scissions of small fragments, chosen transfers of H and of ligands, and the ways to volatile products. A step outside that list may be faster. A metal complex or silane that any of our cycles doses is taken only in the pose in which it lands, even where a step makes it on the face. Some have a form that is lower by 0.2 to about 2 eV, so such a step can be far too slow.", "rates": "Harmonic transition-state theory, on the adsorbates' own modes less a saddle's lowest, with those under 50 cm⁻¹ raised to that, and ideal gases with their full entropy. There's no tunnelling, and equivalent paths count once. Diffusion and a molecule's landing in its adsorbed state are assumed to have no barrier. An atom joins or leaves a solid, with no barrier, as a bare adatom. On a flat face a lone one usually lies well above the solid, so the last ligand may leave more easily at a real step or island. A metal atom can also do so with one of the face's O, as at a kink, and in a further run with one halogen. Either can give etching, which may or may not be real. Where DFT's layers of a compound film's own elements, or of Al or Zn, gather into islands, atoms also pass straight between those and the solids, which can speed etching as well as growth, though a step's values are a lone adatom's. Other atoms first have to leave theirs.", "simulation": "Our own mean-field rate equations, with 15 sites a nm² and nothing fitted to measurements, ran from the clean face for up to 100 cycles. Residues can go on building up for thousands, so even a growth that isn't marked as still changing may later fall, or stop. By-products never return, one with a metal, Si or B but no C or H leaves no faster than its vapour pressure in that functional allows (where it isn't also a reactant, and the calculated solids and 100 Pa of O2 can make it up; RPBE's is often many powers of ten above the others', and can give false etching), and the face keeps its structure. In a cycle, residues stay on top and block the face, and a solid that their chemical potentials favour is only noted. The precursor was also run by itself, on the steps that all its cycles on this face share, and once more with its metal's carbides, nitrides, oxides and phosphides free to grow and one atomic layer of the film within reach. Any carbon of its own can also become graphite, with no barrier, in a third such run, and in no other. In those three its own O, and its N except on a nitride, are crowded as its other fragments are. No other solid has a surface of its own, so the model can miss the growth of an oxide that ends a real window. The cycles ended sooner only where they repeated exactly, or were very slow to integrate. Any others are marked as still changing if their deposit varied by over 5% plus 0.005 atoms a nm² in the last 30, unless they swing. A swing's mean can depend on the time steps. The metal and each calculated compound of the film's two elements can grow, with no barrier to nucleation or to mixing, though a bare metal atom reaches a compound only through its pure solid, and one atomic layer of the earlier film can react in each cycle, or in the whole of a reactant's run by itself. Many windows rest on that depth. Si or B that nothing takes up stays adsorbed, so its dose limits itself by assumption. Bare foreign adatoms that are under 1e-20 a site name no solid, unless the face also holds islands of them, or bare carbon chains.", "crowding": "A fragment's binding weakens as in DFT's layers of it, or of one with the same two or more atoms other than H, and steeply beyond the densest, which a small cell can make too sharp for a large ligand. Any other, and NH3, is raised by the layer's spreading pressure times its van der Waals footprint, and if it's volatile by at most its binding. Any attraction in DFT's layers is left out, unless single atoms gather into islands. A gas with a calculated vapour pressure counts as volatile above 1e-4 Pa, a sharp switch that can itself start or stop the growth. Only this cycle's own layers lend their curves, so another cycle on this face may crowd the same fragment differently. A molecule that may lie on top of the layer takes almost no room, so one that evaporates slowly can pile up past a layer. A metal complex's saddle is raised as its reactants are, and any other by the mean of its two sides. There are no hydrogen bonds between unlike species, so NH3 and H2O are hindered too much. In 5678 of our rev-vdW-DF2 calculations of a fragment or a saddle in a layer of another, made after this rule was chosen, the mean rise was 0.52 eV, and 0.80 eV by this rule, whose mean error was 0.50 eV (77% of the rises' mean size). 40% of those layers were of O, CO, Cl or F, and 75% on pure metals. A full layer can jam, since a step's products need their whole size in it, which can give a false lack of growth. Growth can be very sensitive to those sizes: making one residue 7% smaller cut one cycle's a hundredfold, and giving fragments that differ only in H their own sizes, in place of one, moved some onsets by over 200 K, in several functionals alike. The model also assumes that H crowds only H, that bare metal atoms crowd only each other, that a co-reactant's own O, N, halogen, Si, B, Al or Zn species crowd only each other (but for O beside a halide or oxide precursor), and that all the rest crowd each other. In DFT's layers those groups do crowd each other. The assumption stands in for a real layer's defects and for reactions on top of it, so the groups' amounts can add up to more than a real face holds. One further run has a single group."}, "checks_against_measurements": ["This model missed our pass mark against published processes (70% of each outcome right, and temperatures within 50 K, better than guessing their median and 75% in order). So did an earlier version, whose cases guided its changes. It ran at its own doses, on flat faces, and is fitted to no case, but wasn't built blind to any. Growth counted, self-limited or not, at any temperature that the paper tried, unless one foreign solid stayed favoured. The figures are rev-vdW-DF2's. Its new cases are too few for a pass. Of 6 processes that grew the metal, it grew it in 3, but all of those are just old cases with one more dose. In 6 that grew an oxide or a nitride, it grew no metal, but nothing else either. For 7 precursors, its temperatures of decomposition were a mean 219 K from the published ones (42% of the absolute temperature; +162 K with its sign), or 120 K (23%; +40 K) if their carbon can become graphite, against 85 K for guessing their median. Many of the published ones are only upper bounds, and one is disputed. On the old cases, which are no test of the changes, it grew the metal in 19 of the 24 that did (RPBE in 4, and rev-vdW-DF2 in 2 if every adsorbate crowds every other), and wrongly in 3 of the 11 that didn't. It was off by 78 K (16%; +58 K) in 18 lowest reported temperatures of growth, against 47 K for guessing, and by 267 K (50%; +255 K) in 8 of decomposition, or 126 K (24%; +37 K) with graphite, against 86 K. Temperatures outside 50 to 650 °C count as those ends, and without graphite 9 of the 15 precursors didn't decompose below 650 °C. Most of the processes that grew the metal burn the ligands of Ru, Rh or Ir, and none confirms the model's growth from a chloride, or of a silicide or an aluminide.", "The model also missed our pass mark on published processes for Co, Cu, Ni, Pt, W and four nitrides, with no silicide or aluminide among them. They were listed beforehand, but the model was then changed after runs on closely related cycles, and a few weren't calculated. In rev-vdW-DF2 it grew the metal in 13 of 15 that did (7 if every adsorbate crowds every other, and 4 in RPBE), though two of those were only a Cu precursor's own decomposition. The count stayed at 13 until more of nitrogen's steps were added, which made it 14, but that came after these results had been seen, so the gain is no test. It grew the metal in just 2 of 12 more that had been set aside as poorer tests. It grew a conducting nitride in 2 of 10 that did, and only from 450 °C. Of 28 that gave an oxide, another nitride or nothing, it wrongly grew the conductor in 11 (4 with that crowding), and nothing in 14. With O₂ or O₃ as the only co-reactant, all 12 processes of Co, Cu, Ni and W really gave oxides, but it gave the metal in 7. It was off by a mean 122 K (23% of the absolute temperature; +89 K with its sign) in 11 lowest reported temperatures of growth, most of all on the nitrides, against 79 K for guessing their median. In 11 temperatures of decomposition, many only bounds and none on Cu or Ni, it was off by 264 K (51%; +264 K), or 135 K (26%; +84 K) with graphite, against 66 K. Those figures count as 650 °C the 2 that didn't grow below that, and the 7 that didn't decompose (1 with graphite).", "Against the tabulated enthalpies of 26 whole reactions of 12 precursors (halides, carbonyls and RuO₄), for each molecule of precursor, the mean absolute error was 1.57 eV (47% of the mean size) in rev-vdW-DF2, 1.59 (47%) in r²SCAN+rVV10, 1.94 (57%) in optB88-vdW and 1.76 (52%) in RPBE. Every one was too far uphill in every method, so the methods' spread doesn't show this error. VASP repeated three of them in all but RPBE, and was a further 0.05 to 0.36 eV uphill (2% to 13% of the error). In rev-vdW-DF2, 93 differences between them of over 0.3 eV (5.1 on average) were 15% off, and 95% had the right sign. So rev-vdW-DF2 missed our pass mark (0.5 eV and 15%). For 3 that burn two precursors' ligands, the mean absolute error was 5.53 eV (8.9% of the mean size) in rev-vdW-DF2, 4.46 (7.1%) in r²SCAN+rVV10, 5.67 (9.1%) in optB88-vdW and 4.88 (7.8%) in RPBE. So rev-vdW-DF2 missed our pass mark (the same).", "Against 15 barriers of small molecules on Ru, Rh, Ir and NiAl, derived from measurements (three are those of functionals that match molecular beams, one of them RPBE), the mean absolute error was 0.41 eV (46% of the mean size) in rev-vdW-DF2, 0.50 (55%) in r²SCAN+rVV10, 0.35 (39%) in optB88-vdW and 0.16 (18%) in RPBE. On average rev-vdW-DF2 put the 7 from the gas 0.56 eV (77%) too low, the 5 splittings on the surface 0.29 eV (31%) too low and the 3 recombinations 0.28 eV (22%) too high. In rev-vdW-DF2, 29 differences between them of over 0.2 eV (0.87 on average) were 58% off, and 86% had the right sign. So rev-vdW-DF2 missed our pass mark (0.2 eV and 25%, with differences under 50% off and 85% right in sign). RPBE met it. Trends between faces are barely tested. No measured case had a halogen, a precursor or a large ligand, or was on Mo or a silicide.", "Against 9 binding energies of H, O and small molecules on Ru, Rh and Ir, derived from measurements, the mean absolute error was 0.33 eV (29% of the mean size) in rev-vdW-DF2, 0.49 (43%) in r²SCAN+rVV10, 0.33 (29%) in optB88-vdW and 0.29 (25%) in RPBE. In rev-vdW-DF2, all of them were too strong. RPBE's error is mostly that of NH₃ and two alkanes, which it binds too weakly or not at all. In rev-vdW-DF2, 7 differences between them of over 0.2 eV (0.61 on average) were 25% off, and 100% had the right sign. So rev-vdW-DF2 missed our pass mark (0.2 eV and 25%, with differences under 50% off and 85% right in sign). Trends between faces are barely tested. No measured case had a halogen, a precursor or a large ligand, or was on Mo or a compound."], "this_network": {"fragments": 48, "steps": {"with a saddle": 57, "with no saddle on their lowest proposed path": 7, "with an estimated top": 3, "dropped, since a fragment of theirs falls apart by itself": 2}, "layers": 8}, "how_steps_are_given": "Each functional's list is the reaction energy and the barrier (electronic, in eV), and log10 of the rate constant per second at 200, 300 and 400 °C. All are for the bare face, and count from reactants that lie apart, so crowding changes them. A rate is the constant times each reactant's coverage, and a landing's is for one site at its dose's pressure. The bonds and the prefactor are rev-vdW-DF2's, and the prefactor goes with the electronic barrier at 300 °C. The lists of fastest steps rank only scissions, chosen transfers and desorption, and not additions or most other reverse steps, which may be faster.", "cycle": {"simulation": "rev-vdW-DF2's at 300 °C", "outcome": "self-limited growth, off the film's composition", "its last cycle's balance for each Mo atom, to two figures, without traces but with side reactions, which an endless supply of gas can make huge": "MoI4(g) + 4.3 SiCl4(g) + 2.8 H2(g) → 0.044 Mo5Si3(s) + 0.26 Mo3Si(s) + 3.9 SiCl3I(g) + 5.5 HCl(g) + 0.058 HI(g)", "route": "One closed route along that cycle's net flows, for one unit of Mo3Si. Others run beside it, so its net reaction needn't be the balance.", "net": {"reaction": "3 MoI4(g) + 13 SiCl4(g) + 8 H2(g) → Mo3Si(s) + 12 SiCl3I(g) + 16 HCl(g)", "electronic energy, and free energy at 200, 300 and 400 °C with each gas at 1 bar, in eV": {"rev-vdW-DF2": [6.42, 2.99, 2.27, 1.56], "r²SCAN+rVV10": [8.02, 4.59, 3.86, 3.15], "optB88-vdW": [7.86, 4.43, 3.7, 2.99], "RPBE": [6.55, 3.12, 2.39, 1.68]}, "agreement": "The functionals agree on the sign at 300 °C, where they differ by up to 1.59 eV, or 52% of its mean size.", "by_other_methods": {"about": "Enthalpy at 298 K, partly from measurement. The gases and the solid's free atoms are in each method, in Gaussians, with rev-vdW-DF2's vibrations. The atoms condense by their elements' measured enthalpies of sublimation (CRC Handbook, 2000), and a compound forms from its elements in rev-vdW-DF2. It has no spin–orbit coupling, whose lowering of a heavy atom would put deposition further downhill. No rate or simulation uses it. Against the tabulated enthalpies of 12 reductions of gaseous halides and oxides by H₂, the mean absolute error was 0.46 eV (20% of the mean size) in ωB97M-V, 0.55 (23%) in ωB97M(2) and 0.35 (15%) in CCSD(T). So ωB97M-V missed our pass mark (0.5 eV and 15%). On the 26 reactions by which the slabs' methods were checked, the mean absolute error was 0.72 eV (21% of the mean size) in ωB97M-V, 0.85 (25%) in ωB97M(2) and 0.32 (9.4%) in CCSD(T). On the 3 that burn ligands, the mean absolute error was 1.68 eV (2.7% of the mean size) in ωB97M-V, 1.68 (2.7%) in ωB97M(2) and 0.32 (2.1%) in CCSD(T) (on the 1 that gave a value). No scored case had Rh or Ir.", "enthalpy_at_25_°C_eV": {"CCSD(T)": 4.08, "ωB97M-V": 3.27, "ωB97M(2)": 4.91}}}, "doses": [{"dose": "MoI4", "sum": "3/5 Mo5Si3(s) + 3 MoI4(g) + 12/5 I* → Mo3Si(s) + 3 MoI4* + 4/5 SiI3*", "steps": [{"step": "MoI4(g) → MoI4*", "times": "3", "rev-vdW-DF2": [-6.08, 0.0, 3.5, 3.5, 3.4], "r²SCAN+rVV10": [-6.12, 0.0, 3.5, 3.5, 3.4], "optB88-vdW": [-5.9, 0.0, 3.5, 3.5, 3.4], "RPBE": [-3.82, 0.0, 3.5, 3.5, 3.4]}, {"step": "3/4 Mo5Si3(s) → 5/4 Mo3Si(s) + Si*", "times": "4/5", "reaction_energy_eV": {"rev-vdW-DF2": 0.4, "r²SCAN+rVV10": 0.45, "optB88-vdW": 0.32, "RPBE": 0.5}}, {"step": "Si* + I* → SiI*", "times": "4/5", "note": "Its lowest proposed path had no saddle. Any further barrier is the height of a pose on that path over the lowest one.", "rev-vdW-DF2": [0.36, 0.39, 8.1, 8.8, 9.3], "r²SCAN+rVV10": [0.42, 0.42, 7.9, 8.7, 9.2], "optB88-vdW": [0.4, 0.44, 7.6, 8.4, 9.0], "RPBE": [0.36, 0.44, 7.6, 8.4, 9.0], "log10_prefactor": 12.3}, {"step": "SiI* + I* → SiI2*", "times": "4/5", "rev-vdW-DF2": [0.23, 0.24, 9.9, 10.4, 10.7], "r²SCAN+rVV10": [0.4, 0.4, 8.3, 9.0, 9.5], "optB88-vdW": [0.27, 0.28, 9.5, 10.0, 10.4], "RPBE": [0.38, 0.39, 8.3, 9.1, 9.6], "bonds_at_the_saddle": "I–Si 3.06 Å", "log10_prefactor": 12.5}, {"step": "SiI2* + I* → SiI3*", "times": "4/5", "rev-vdW-DF2": [0.27, 0.54, 6.8, 7.8, 8.5], "r²SCAN+rVV10": [0.19, 0.6, 6.2, 7.3, 8.1], "optB88-vdW": [0.27, 0.53, 6.9, 7.9, 8.6], "RPBE": [0.07, 0.56, 6.6, 7.6, 8.4], "bonds_at_the_saddle": "Si–I 2.93 Å", "log10_prefactor": 12.6}]}, {"dose": "SiCl4", "sum": "3 MoI4* + 13 SiCl4(g) + 4/5 SiI3* → 3/5 Mo5Si3(s) + 12 SiCl3I(g) + 16 Cl* + 12/5 I*", "steps": [{"step": "SiCl4(g) → SiCl4*", "times": "13", "rev-vdW-DF2": [-1.82, 0.0, 4.8, 4.8, 4.7], "r²SCAN+rVV10": [-1.62, 0.0, 4.8, 4.8, 4.7], "optB88-vdW": [-1.85, 0.0, 4.8, 4.8, 4.7], "RPBE": [-0.37, 0.0, 4.8, 4.8, 4.6]}, {"step": "SiCl4* → SiCl3* + Cl*", "times": "13", "rev-vdW-DF2": [-0.46, 0.29, 9.4, 9.9, 10.3], "r²SCAN+rVV10": [-0.47, 0.25, 9.8, 10.3, 10.6], "optB88-vdW": [-0.45, 0.28, 9.5, 10.0, 10.4], "RPBE": [-0.51, 0.25, 9.8, 10.3, 10.6], "bonds_at_the_saddle": "Si–Cl 4.05 Å", "log10_prefactor": 12.5}, {"step": "MoI4* → MoI3* + I*", "times": "3", "rev-vdW-DF2": [0.32, 0.53, 7.4, 8.4, 9.1], "r²SCAN+rVV10": [0.51, 0.58, 6.9, 7.9, 8.7], "optB88-vdW": [0.26, 0.47, 8.1, 8.9, 9.5], "RPBE": [0.15, 0.5, 7.8, 8.7, 9.3], "bonds_at_the_saddle": "Mo–I 4.63 Å", "log10_prefactor": 13.1}, {"step": "SiCl3* → SiCl2* + Cl*", "times": "9/5", "rev-vdW-DF2": [-0.19, 0.05, 12.5, 12.6, 12.7], "r²SCAN+rVV10": [-0.36, 0.0, 13.0, 13.0, 13.0], "optB88-vdW": [-0.2, 0.01, 12.9, 12.9, 13.0], "RPBE": [-0.32, 0.0, 13.0, 13.1, 13.1], "bonds_at_the_saddle": "Si–Cl 2.83 Å", "log10_prefactor": 13.0}, {"step": "SiI3* → SiI2* + I*", "times": "4/5", "rev-vdW-DF2": [-0.27, 0.27, 10.0, 10.5, 10.9], "r²SCAN+rVV10": [-0.19, 0.41, 8.5, 9.3, 9.8], "optB88-vdW": [-0.27, 0.26, 10.2, 10.6, 11.0], "RPBE": [-0.07, 0.49, 7.7, 8.6, 9.3], "bonds_at_the_saddle": "Si–I 2.93 Å", "log10_prefactor": 12.9}, {"step": "MoI3* → MoI2* + I*", "times": "3", "rev-vdW-DF2": [0.29, 0.56, 6.4, 7.4, 8.1], "r²SCAN+rVV10": [0.29, 0.56, 6.4, 7.4, 8.1], "optB88-vdW": [0.26, 0.57, 6.3, 7.3, 8.1], "RPBE": [0.21, 0.57, 6.3, 7.4, 8.1], "bonds_at_the_saddle": "Mo–I 5.69 Å", "log10_prefactor": 12.4}, {"step": "SiCl2* → SiCl* + Cl*", "times": "9/5", "rev-vdW-DF2": [-0.3, 0.13, 11.4, 11.7, 11.8], "r²SCAN+rVV10": [-0.27, 0.17, 11.0, 11.3, 11.5], "optB88-vdW": [-0.32, 0.12, 11.5, 11.7, 11.9], "RPBE": [-0.35, 0.15, 11.2, 11.5, 11.7], "bonds_at_the_saddle": "Cl–Si 2.73 Å", "log10_prefactor": 12.8}, {"step": "MoI2* → MoI* + I*", "times": "3", "rev-vdW-DF2": [0.67, 0.78, 4.4, 5.9, 6.9], "r²SCAN+rVV10": [0.75, 0.94, 2.8, 4.5, 5.7], "optB88-vdW": [0.64, 0.76, 4.6, 6.0, 7.0], "RPBE": [0.61, 0.79, 4.4, 5.8, 6.8], "bonds_at_the_saddle": "Mo–I 3.81 Å", "log10_prefactor": 12.7}, {"step": "SiCl* → Cl* + Si*", "times": "9/5", "rev-vdW-DF2": [-0.42, 0.04, 11.9, 12.0, 12.0], "r²SCAN+rVV10": [-0.35, 0.18, 10.4, 10.7, 11.0], "optB88-vdW": [-0.45, 0.02, 12.1, 12.1, 12.2], "RPBE": [-0.19, 0.29, 9.3, 9.8, 10.2], "bonds_at_the_saddle": "Si–Cl 2.66 Å", "log10_prefactor": 12.3}, {"step": "SiI2* + Cl* → SiClI2*", "times": "4/5", "rev-vdW-DF2": [-0.01, 0.51, 6.6, 7.5, 8.2], "r²SCAN+rVV10": [-0.12, 0.45, 7.2, 8.0, 8.6], "optB88-vdW": [0.0, 0.5, 6.8, 7.7, 8.3], "RPBE": [-0.18, 0.31, 8.7, 9.3, 9.7], "bonds_at_the_saddle": "Cl–Si 3.02 Å", "log10_prefactor": 12.0}, {"step": "SiClI2* → SiClI* + I*", "times": "4/5", "note": "In DFT further bonds parted beyond its top.", "rev-vdW-DF2": [-0.08, 0.12, 11.1, 11.3, 11.5], "r²SCAN+rVV10": [-0.03, 0.15, 10.8, 11.1, 11.3], "optB88-vdW": [-0.12, 0.11, 11.3, 11.5, 11.6], "RPBE": [0.01, 0.12, 11.1, 11.3, 11.5], "bonds_at_the_saddle": "Si–I 3.75 Å", "log10_prefactor": 12.4}, {"step": "SiClI* + Cl* → SiCl2I*", "times": "4/5", "rev-vdW-DF2": [0.22, 0.31, 9.2, 9.8, 10.2], "r²SCAN+rVV10": [0.16, 0.29, 9.4, 9.9, 10.3], "optB88-vdW": [0.26, 0.33, 9.0, 9.6, 10.0], "RPBE": [0.13, 0.21, 10.2, 10.6, 10.8], "bonds_at_the_saddle": "Cl–Si 3.17 Å", "log10_prefactor": 12.5}, {"step": "SiCl2I* + Cl* → SiCl3I*", "times": "4/5", "rev-vdW-DF2": [0.63, 0.94, 2.1, 3.9, 5.1], "r²SCAN+rVV10": [0.64, 0.95, 2.1, 3.9, 5.1], "optB88-vdW": [0.6, 0.92, 2.4, 4.1, 5.3], "RPBE": [0.66, 0.96, 1.9, 3.7, 5.0], "bonds_at_the_saddle": "Si–Cl 3.90 Å", "log10_prefactor": 12.2}, {"step": "MoI* → Mo* + I*", "times": "3", "rev-vdW-DF2": [0.58, 0.71, 5.2, 6.5, 7.4], "r²SCAN+rVV10": [0.72, 0.86, 3.6, 5.2, 6.3], "optB88-vdW": [0.55, 0.69, 5.4, 6.7, 7.6], "RPBE": [0.57, 0.7, 5.3, 6.6, 7.5], "bonds_at_the_saddle": "Mo–I 3.88 Å", "log10_prefactor": 12.8}, {"step": "SiCl3* + I* → SiCl3I*", "times": "56/5", "rev-vdW-DF2": [0.46, 0.61, 5.9, 7.0, 7.8], "r²SCAN+rVV10": [0.49, 0.68, 5.1, 6.4, 7.3], "optB88-vdW": [0.44, 0.63, 5.7, 6.9, 7.7], "RPBE": [0.5, 0.77, 4.2, 5.6, 6.6], "bonds_at_the_saddle": "Si–I 2.90 Å", "log10_prefactor": 12.4}, {"step": "SiCl3I* → SiCl3I(g)", "times": "12", "rev-vdW-DF2": [2.3, 2.3, -7.2, -3.1, -0.3], "r²SCAN+rVV10": [2.12, 2.12, -5.3, -1.6, 1.1], "optB88-vdW": [2.32, 2.32, -7.4, -3.3, -0.4], "RPBE": [0.76, 0.76, 9.2, 10.5, 11.3], "log10_prefactor": 17.1}, {"step": "Mo* → Mo(s)", "times": "3", "reaction_energy_eV": {"rev-vdW-DF2": -1.89, "r²SCAN+rVV10": -2.04, "optB88-vdW": -1.8, "RPBE": -1.8}}, {"step": "1/2 Mo(s) + Si* → 1/2 MoSi2(s)", "times": "6", "reaction_energy_eV": {"rev-vdW-DF2": -0.36, "r²SCAN+rVV10": -0.43, "optB88-vdW": -0.25, "RPBE": -0.44}}, {"step": "5/7 MoSi2(s) → 1/7 Mo5Si3(s) + Si*", "times": "21/5", "reaction_energy_eV": {"rev-vdW-DF2": 0.23, "r²SCAN+rVV10": 0.28, "optB88-vdW": 0.11, "RPBE": 0.3}}]}, {"dose": "H2", "sum": "8 H2(g) + 16 Cl* → 16 HCl(g)", "steps": [{"step": "H2(g) → H2*", "times": "8", "rev-vdW-DF2": [-0.61, 0.0, 5.8, 5.7, 5.7], "r²SCAN+rVV10": [-0.69, 0.0, 5.8, 5.7, 5.7], "optB88-vdW": [-0.55, 0.0, 5.8, 5.7, 5.7], "RPBE": [-0.38, 0.0, 5.8, 5.7, 5.7]}, {"step": "H2* → 2 H*", "times": "8", "rev-vdW-DF2": [0.14, 0.29, 10.7, 11.1, 11.4], "r²SCAN+rVV10": [0.21, 0.31, 10.4, 10.9, 11.2], "optB88-vdW": [0.1, 0.32, 10.4, 10.8, 11.2], "RPBE": [0.2, 0.31, 10.5, 10.9, 11.2], "bonds_at_the_saddle": "H–H 1.38 Å", "log10_prefactor": 13.6}, {"step": "Cl* + H* → HCl*", "times": "16", "rev-vdW-DF2": [1.17, 0.2, 2.5, 4.1], "r²SCAN+rVV10": [1.17, 1.2, 0.2, 2.5, 4.1], "optB88-vdW": [1.23, 1.27, -0.5, 1.9, 3.6], "RPBE": [1.1, 1.12, 1.0, 3.2, 4.7], "bonds_at_the_saddle": "Cl–H 1.34 Å", "log10_prefactor": 13.1}, {"step": "HCl* → HCl(g)", "times": "16", "rev-vdW-DF2": [0.51, 0.51, 9.6, 10.4, 10.9], "r²SCAN+rVV10": [0.55, 0.55, 9.1, 10.0, 10.6], "optB88-vdW": [0.51, 0.51, 9.5, 10.3, 10.9], "RPBE": [0.04, 0.04, 13.0, 13.1, 13.1], "log10_prefactor": 14.9}]}]}, "competing_reactions": {"fastest_steps_of_each_reactant_and_ligand": {"MoI4*": [{"step": "MoI4* → MoI3* + I*", "values": "as above"}, {"step": "MoI4* + SiCl3* → MoI3* + SiCl3I*", "rev-vdW-DF2": [0.77, 0.86, 3.7, 5.3, 6.4], "r²SCAN+rVV10": [1.0, 1.0, 2.9, 4.8, 6.2], "optB88-vdW": [0.7, 0.76, 4.8, 6.2, 7.2], "RPBE": [0.65, 0.99, 2.3, 4.1, 5.4], "bonds_at_the_saddle": "Mo–I 3.68 Å, I–Si 2.93 Å", "log10_prefactor": 12.8}, {"step": "MoI4* + Si* → MoI3* + SiI*", "rev-vdW-DF2": [0.68, -0.1, 2.2, 3.8], "r²SCAN+rVV10": [0.93, 1.2, 0.0, 2.2, 3.8], "optB88-vdW": [0.66, 1.17, 0.3, 2.5, 4.1], "RPBE": [0.51, 1.0, 2.2, 4.1, 5.4], "bonds_at_the_saddle": "Mo–I 5.26 Å, I–Si 2.50 Å", "log10_prefactor": 12.8}, {"step": "MoI4* → MoI4(g)", "rev-vdW-DF2": [6.08, 6.08, -44.9, -33.8, -26.0], "r²SCAN+rVV10": [6.12, 6.12, -45.3, -34.1, -26.3], "optB88-vdW": [5.9, 5.9, -42.9, -32.2, -24.6], "RPBE": [3.82, 3.82, -20.8, -13.9, -9.1], "log10_prefactor": 19.7}], "SiCl4*": [{"step": "SiCl4* → SiCl3* + Cl*", "values": "as above"}, {"step": "SiCl4* → SiCl4(g)", "rev-vdW-DF2": [1.82, 1.82, -3.1, 0.2, 2.4], "r²SCAN+rVV10": [1.62, 1.62, -0.9, 1.9, 3.9], "optB88-vdW": [1.85, 1.85, -3.3, -0.1, 2.2], "RPBE": [0.37, 0.37, 12.5, 13.0, 13.1], "log10_prefactor": 16.2}], "H2*": [{"step": "H2* → 2 H*", "values": "as above"}, {"step": "H2* → H2(g)", "rev-vdW-DF2": [0.61, 0.61, 8.6, 9.6, 10.3], "r²SCAN+rVV10": [0.69, 0.69, 7.7, 8.9, 9.7], "optB88-vdW": [0.55, 0.55, 9.3, 10.1, 10.7], "RPBE": [0.38, 0.38, 11.1, 11.6, 12.0], "log10_prefactor": 15.0}, {"step": "H2* + I* → HI* + H*", "rev-vdW-DF2": [1.32, 1.33, -1.0, 1.3, 3.0], "r²SCAN+rVV10": [1.43, 1.44, -2.2, 0.3, 2.1], "optB88-vdW": [1.34, 1.35, -1.2, 1.2, 2.8], "RPBE": [1.34, 1.36, -1.4, 1.0, 2.7], "bonds_at_the_saddle": "H–H 2.19 Å, H–I 1.67 Å", "log10_prefactor": 13.0}]}, "the_precursor_alone": {"about": "One dose and purge of the precursor on the clean face at 400 °C, in rev-vdW-DF2's simulation.", "gases_given_off_less_taken_up_per_nm2": {"MoI4(g)": -4.6, "I2(g)": 1.1, "I(g)": 0.072, "SiI4(g)": 0.066, "MoI3(g)": 0.053}, "left_on_each_nm2": {"SiI3*": 2.4, "MoI4*": 1.9, "SiI2*": 0.22, "MoI3*": 0.091}, "doubt": "For its gases to leave at 400 °C, the model's crowding has to weaken their binding: I2's by at least 1.3 eV. On a real face they may stay, or react in another way.", "one_of_its_routes": "MoI4(g) → MoI4*", "steps": [{"step": "MoI4(g) → MoI4*", "values": "as above"}]}, "by_thermodynamics": {"about": "Each reactant's most favourable overall reaction by itself or with the film, whatever its rate, among the calculated solids and this network's gases, by rev-vdW-DF2's free energy at 300 °C.", "MoI4": {"reaction": "8/7 MoSi2(s) + MoI4(g) → 3/7 Mo5Si3(s) + SiI4(g)", "electronic energy, and free energy at 200, 300 and 400 °C with each gas at 1 bar, in eV": {"rev-vdW-DF2": [-1.22, -1.12, -1.11, -1.08], "r²SCAN+rVV10": [-0.94, -0.85, -0.83, -0.81], "optB88-vdW": [-1.18, -1.09, -1.07, -1.05], "RPBE": [-0.91, -0.82, -0.8, -0.78]}, "agreement": "The functionals agree on the sign at 300 °C, where they differ by up to 0.31 eV, or 33% of its mean size."}, "SiCl4": "none", "H2": "none"}, "decomposition_in_the_gas": {"method": "Single points in Gaussian bases in our DFT code, on PBE0-D3(BJ) structures, for the single steps that a search with the learned potential OrbMol-v2 found likeliest. Saddles have transition-state theory's rates, and bonds that break without one a ceiling, from rejoining at every collision. The rates are for 10 Pa of the vapour in 100 Pa of N2, and are forward ones alone, so less is lost where the products rejoin. Surfaces, chains and routes of several steps aren't counted, and can be far faster. Against 5 measured rates of silanes' and aluminium alkyls' eliminations at high pressure, the rates were off by a mean factor of 18.1 in ωB97M-V, 19.8 in PBE0-D3(BJ) and 86.0 in r²SCAN-D4. As free-energy barriers, in ωB97M-V, 8 differences between them of over 0.2 eV (0.68 on average) were 29% off, and 100% had the right sign. So ωB97M-V missed our pass mark (tenfold, with differences under 50% off and 85% right in sign). No transition metal's rate was checked, nor the slowing at low pressure. These rates aren't in the simulation.", "MoI4": {"fastest_at_400_°C": "MoI4 → MoI3 + I", "doubts": ["Some of these results are doubtful; see the notes after them."], "log10 of a ceiling on the calculated channels' forward rate per second at 200, 300 and 400 °C": {"ωB97M-V": [-5.8, -2.7, -0.6], "PBE0-D3(BJ)": [-8.7, -5.0, -2.5], "r²SCAN-D4": [-10.2, -6.2, -3.5], "ωB97M(2)": [-9.8, -5.8, -3.2], "CCSD(T)": [-8.4, -4.8, -2.3]}, "notes_on_the_results": {"doubts": ["ωB97M-V's energy of MoI4 → MoI3 + I is 27 kJ/mol below CCSD(T)'s 251 (both electronic), so the main value is unsure."]}}, "SiCl4": {"fastest_at_400_°C": "SiCl4 → SiCl3 + Cl", "log10 of a ceiling on the calculated channels' forward rate per second at 200, 300 and 400 °C": {"ωB97M-V": [-33.7, -25.2, -19.3], "PBE0-D3(BJ)": [-31.8, -23.6, -18.0], "r²SCAN-D4": [-31.6, -23.5, -17.9], "ωB97M(2)": [-33.3, -24.9, -19.1], "CCSD(T)": [-32.7, -24.4, -18.6]}}, "H2": {"fastest_at_400_°C": "H2 → 2 H", "log10 of a ceiling on the calculated channels' forward rate per second at 200, 300 and 400 °C": {"ωB97M-V": [-39.8, -31.6, -25.8], "PBE0-D3(BJ)": [-38.0, -30.1, -24.5], "r²SCAN-D4": [-39.4, -31.3, -25.6], "ωB97M(2)": [-39.8, -31.6, -25.8], "CCSD(T)": [-40.2, -31.9, -26.1]}}}}, "simulated_growth": {"about": "Simulated every 25 °C. Growth is the metal's atoms a nm² in the last cycle, and counts from 0.15. It's unlimited, as in chemical vapour deposition, if it's over 30 or if a dose of the precursor by itself still deposits over a quarter as much after 200 to 1,900 s of it, on the shared steps, which lack any traps or routes that this cycle's add. That deposit may then still be changing, by tenfold or more. What one reactant deposits otherwise is named at about that share, and etching is a net loss of the metal. Such rates assume an endless supply of gas. Self-limited growth needn't be saturated, since the cycle may clear the residues that stop a reactant by itself. A window is where growth is self-limited, the metal's share of the deposit is within 9 at.% of the film's, the precursor doesn't go on depositing with its residues, and no foreign solid is named. One is named only if it's favoured at the end of every dose (in unlimited growth, of the precursor's), among the elements and the incomplete set of compounds, nearly all binary, that were calculated. The face also has to hold over one atom a nm² of each of its foreign elements, even if only in whole ligands, so a solid may be favoured within a window too. Of several, the one that gains most for each of its atoms is named, though another may be more stable. Where the cycles swing, and no solid passes that test in all of them, one that passes it in over half of them is named. All four functionals put every checked deposition from a halide, a carbonyl or RuO4 too far uphill, by about half of its enthalpy's mean size, so a lack of growth, or etching, may be false even where they agree.", "doubt": "Any metal from the precursor by itself grows at this compound face's rates, though it would soon cover the face, so such growth may be false. MoI3 leaves as fast as its vapour pressure in the model allows at 400 to 475 °C in rev-vdW-DF2; 425 to 575 °C in r²SCAN+rVV10; 425 to 500 °C in optB88-vdW. That rate is an upper bound, and the pressure can be several powers of ten off, so any etching, onset or end of growth there is unsure. In rev-vdW-DF2 MoI4's dose is over 10,000 times its vapour pressure at 50 to 75 °C, so it would probably just condense there. The model doesn't let it, so any growth there may be false. At 125 and 175 °C in rev-vdW-DF2; 125 °C in optB88-vdW the cycles don't settle, but swing, and their mean is given. Such swings need the model's uniform layer, and may not be real.", "rev-vdW-DF2": {"outcomes": {"50 to 150 °C": "no growth of MoSi2", "175 to 400 °C": "self-limited growth, off the film's composition", "425 to 650 °C": "unlimited growth, off the film's composition"}, "°C": [100, 150, 200, 250, 300, 350, 400], "Mo in a cycle": [0, 0.052, 0.28, 0.47, 0.79, 1.3, 2.5], "Si in a cycle": [0, 0.1, 0.092, 0.16, 0.31, 0.17, 0.31], "Mo from the precursor alone": [0, 0, 0.023, 0, 0, 0.06, 0.59], "still_changing_in_the_last_cycle": "200 to 250 °C", "where_the_layer_swings_from_cycle_to_cycle_so_that_the_last_ones'_mean_is_given": "125 and 175 °C", "at_150_°C_where_the_cycles_give_no_growth": {"left_on_each_nm2": {"Cl*": 4.3, "MoI3*": 2.1, "MoCl4*": 0.2, "MoI2*": 0.2}, "most_limiting_step": "HCl* → HCl(g), in the dose and purge of H2. Its barrier on the bare face is 0.51 eV. Made ten times faster both ways, it raises the growth a few cycles later from 0.051 to 0.099, the most of 11 tried that pile up no residue. Over the last 20 of 200 more cycles the mean growth is 0.081 with that haste, and 0.044 without."}}, "r²SCAN+rVV10": {"outcomes": {"50 to 200 °C": "no growth of MoSi2", "225 to 500 °C": "self-limited growth, off the film's composition", "525 to 650 °C": "unlimited growth, off the film's composition"}, "°C": [100, 150, 200, 250, 300, 350, 400], "Mo in a cycle": [0, 0, 0.097, 0.26, 0.33, 0.54, 0.88], "Si in a cycle": [0, 0, 0.19, 0.046, 0.18, 0.29, 0.29], "Mo from the precursor alone": [0, 0, 0, 0.011, 0.005, 0, 0.013], "still_changing_in_the_last_cycle": "225 to 300 °C", "at_200_°C_where_the_cycles_give_no_growth": {"left_on_each_nm2": {"Cl*": 2.1, "MoI4*": 1.5, "MoCl4*": 0.66, "MoI3*": 0.54}, "most_limiting_step": "None was confirmed. Making SiCl3I* → SiCl3I(g) ten times faster both ways raises the growth a few cycles later from 0.096 to 0.4, the most of 7 tried that pile up no residue, but that gain fades. Over the last 20 of 200 more cycles the mean growth is 0.11 with that haste, and 0.082 without. No other step was followed so long."}}, "optB88-vdW": {"outcomes": {"50 to 175 °C": "no growth of MoSi2", "200 to 375 °C": "self-limited growth, off the film's composition", "400 to 650 °C": "unlimited growth, off the film's composition"}, "°C": [100, 150, 200, 250, 300, 350, 400], "Mo in a cycle": [0, 0.027, 0.2, 0.39, 0.75, 1.7, 2.6], "Si in a cycle": [0, 0.015, 0.062, 0.1, 0.24, 0.11, 0.26], "Mo from the precursor alone": [0, 0, 0.0076, 0, 0, 0.068, 0.65], "still_changing_in_the_last_cycle": "225 to 250 °C", "earlier_cycles_that_did_grow_where_the_last_doesn't,_if_ten_or_more": {"150 °C": 10, "175 °C": 14}, "where_the_layer_swings_from_cycle_to_cycle_so_that_the_last_ones'_mean_is_given": "125 °C", "at_175_°C_where_the_cycles_give_no_growth": {"left_on_each_nm2": {"Cl*": 4.1, "MoI3*": 1.7, "MoI4*": 0.56, "MoCl4*": 0.4}, "most_limiting_step": "HCl* → HCl(g), in the dose and purge of H2. Its barrier on the bare face is 0.51 eV. Made ten times faster both ways, it raises the growth a few cycles later from 0.098 to 0.18, the most of 7 tried that pile up no residue. Over the last 20 of 200 more cycles the mean growth is 0.13 with that haste, and 0.08 without."}}, "RPBE": {"outcomes": {"50 to 225 °C": "no growth of MoSi2", "250 to 300 °C": "self-limited growth, off the film's composition", "325 to 650 °C": "unlimited growth, off the film's composition"}, "°C": [100, 150, 200, 250, 300, 350, 400], "Mo in a cycle": [0, 0, 0.018, 0.24, 1.1, 3.9, 22], "Si in a cycle": [-0.11, -0.11, -0.035, 0.14, 0.39, 1.1, 3.1], "Mo from the precursor alone": [0, 0, 0, 0.008, 0.24, 2.6, 24], "still_changing_in_the_last_cycle": "150 to 200 °C", "where_the_film_loses_almost_only_Si,_which_can't_last": "50 to 125 °C", "at_225_°C_where_the_cycles_give_no_growth": {"left_on_each_nm2": {"MoI4*": 1.4, "Cl*": 0.86, "MoI3*": 0.43, "I*": 0.24}, "most_limiting_step": "SiCl3* + I* → SiCl3I*, in the dose and purge of SiCl4. Its barrier on the bare face is 0.77 eV. Made ten times faster both ways, it raises the growth a few cycles later from 0.098 to 0.22, the most of 21 tried that pile up no residue. Over the last 20 of 200 more cycles the mean growth is 0.22 with that haste, and 0.098 without."}}, "rev-vdW-DF2, if every adsorbate crowds every other": {"50 to 350 °C": "no growth of MoSi2", "375 °C": "unlimited growth, off the film's composition", "400 °C": "self-limited growth, off the film's composition", "425 to 650 °C": "unlimited growth, off the film's composition"}, "rev-vdW-DF2, if a metal atom can join or leave the film with one halogen, as at a kink": {"50 to 200 °C": "no growth of MoSi2", "225 to 375 °C": "self-limited growth, off the film's composition", "400 to 650 °C": "unlimited growth, off the film's composition"}}, "one_simulated_cycle": {"about": "Cycle 16 of rev-vdW-DF2's simulation at 300 °C, on each nm². Only the largest amounts are given.", "doses": [{"dose": "MoI4", "gases_given_off_less_taken_up": {"MoI4(g)": -0.79}, "left_after_its_purge": {"MoI4*": 2.0, "Cl*": 0.97, "SiI3*": 0.58, "MoI3*": 0.19}, "change_in_solids": {"Mo3Si(s)": 0.82, "Mo5Si3(s)": -0.47, "Mo(s)": 0.083}}, {"dose": "SiCl4", "gases_given_off_less_taken_up": {"SiCl4(g)": -3.4, "SiCl3I(g)": 3.1, "SiCl2(g)": 0.0091}, "left_after_its_purge": {"Cl*": 5.3, "MoI4*": 1.6, "I*": 0.71}, "change_in_solids": {"Mo3Si(s)": -0.66, "Mo5Si3(s)": 0.52, "Mo(s)": -0.083}}, {"dose": "H2", "gases_given_off_less_taken_up": {"HCl(g)": 4.4, "H2(g)": -2.2, "HI(g)": 0.045}, "left_after_its_purge": {"MoI4*": 1.5, "Cl*": 0.98, "I*": 0.85}, "change_in_solids": {"Mo3Si(s)": 0.046}}]}, "simulated_window_up_to_400_°C": {"rev-vdW-DF2": "none", "r²SCAN+rVV10": "none", "optB88-vdW": "none", "RPBE": "none", "agreement": "No functional has one.", "rev-vdW-DF2, if every adsorbate crowds every other": "none", "rev-vdW-DF2, if a metal atom can join or leave the film with one halogen, as at a kink": "none", "self-limited growth, without the window's other conditions": {"rev-vdW-DF2": "175 to 400 °C", "r²SCAN+rVV10": "225 to 400 °C", "optB88-vdW": "200 to 375 °C", "RPBE": "250 to 300 °C"}}}